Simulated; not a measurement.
{"formula": "MgCdS2", "space_group": "C2/m", "property": "electric field gradients and quadrupole couplings", "method": {"name": "r²SCAN", "program": "dft", "known_error": "In our tests on 74 crystals, 83 quadrupole couplings of various elements lay typically 10% from the measured ones, and within 25% four times in five, though small ones can be far off."}, "notes": ["The gradients are for atoms at rest. Vzz is the tensor's principal value of largest size. A coupling is the size of eQVzz/h, for the isotope's tabulated quadrupole moment Q (Stone, IAEA, INDC(NDS)-0833, 2021). A site's number counts its element's sites in the structure's order.", "The remaining notes are on the crystal's structure and ground state.", "The gap in r²SCAN is typically 20 to 30% too narrow, by our tests."], "caution": "Some of these results are doubtful; see the notes after them.", "values": {"sites": {"Mg": {"Vzz_1e21_V_per_m2": 0.111, "asymmetry": 0.95, "Vzz_axis": "at 75° to its shortest bond (to S)", "isotope": "25Mg", "quadrupole_coupling_size_MHz": 0.536, "highest_NQR_line_MHz": 0.143}, "Cd": {"Vzz_1e21_V_per_m2": -0.64, "asymmetry": 0.83}, "S1": {"Vzz_1e21_V_per_m2": -3.01, "asymmetry": 0.53, "isotope": "33S", "quadrupole_coupling_size_MHz": 5.06, "highest_NQR_line_MHz": 2.64}, "S2": {"Vzz_1e21_V_per_m2": 2.95, "asymmetry": 0.44, "isotope": "33S", "quadrupole_coupling_size_MHz": 4.96, "highest_NQR_line_MHz": 2.56}, "S3": {"Vzz_1e21_V_per_m2": 0.48, "asymmetry": 0.24, "isotope": "33S", "quadrupole_coupling_size_MHz": 0.802, "highest_NQR_line_MHz": 0.405}}}, "structure": {"cell": {"a": 12.523, "b": 3.773, "c": 6.55, "beta": 100.03}, "sites": [["Mg", "4i", 0.1222, 0, 0.3748], ["Cd", "4i", 0.3718, 0, 0.1247], ["S", "2a", 0, 0, 0], ["S", "2d", 0, 0.5, 0.5], ["S", "4i", 0.254, 0, 0.7371]], "relaxed_in": "r²SCAN", "starting_structure": "a calculated one from the Alexandria database"}, "ground_state": {"method": "r²SCAN", "program": "dft", "energy_above_hull_meV_per_atom": 61, "magnetic_order": "none"}, "notes_on_the_results": {"notes": ["Where the asymmetry is near 1, Vzz's sign and axis say little.", "The remaining notes are on the crystal's structure and ground state.", "Another structure of this formula, one built by analogy in space group P-4m2, lies 43 meV per atom below the crystal."]}, "run_times": {"this_property": ["r²SCAN single point with electric field gradients (8 atoms, 270 k-points): 20 s on 4 vCPUs (Intel Xeon)."]}}